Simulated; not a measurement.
{"formula": "RaPb2P2", "space_group": "R-3m", "property": "effective masses", "method": {"name": "r²SCAN+rVV10 without spin–orbit coupling or phonons, as the bare bands' conductivity masses, averaged over each edge's carriers at 300 K", "program": "The DFT code and BoltzTraP2 26.3.1"}, "notes": ["A carrier's mass is the harmonic mean over directions.", "The distance to the next band is the least at one k-point, among the states within 0.1 eV of the edge.", "A density-of-states mass gives the effective density of states at 300 K, and can lie under the conductivity mass where a band isn't parabolic.", "Spin–orbit coupling on its heavy atoms can change the masses markedly.", "The remaining notes are on the crystal's structure and ground state.", "Nearly all the compounds of Ra from which the hull is built are copies of like elements' compounds, so a missing competing phase is likelier than usual.", "The ground state's two gaps alone don't show whether spin–orbit coupling has inverted the bands.", "Without spin–orbit coupling, the gap in r²SCAN+rVV10 of a compound of Pb, Bi or Po can be far wider than the real one, as it is in PbTe and Bi₂Te₃.", "With spin–orbit coupling a gap in r²SCAN+rVV10 is usually too narrow, unless the bands are inverted, so it needn't be nearer the real one than the gap without."], "caution": "Some of these results are doubtful; see the notes after them.", "structure": {"cell": {"a": 4.289, "c": 29.086}, "sites": [["Ra", "3a", 0, 0, 0], ["Pb", "6c", 0, 0, 0.2131], ["P", "6c", 0, 0, 0.4075]], "relaxed_in": "r²SCAN+rVV10", "starting_structure": "a guess, made by putting other elements into another crystal's structure, with its cell estimated from like compounds, by learned potentials and a fit to DFT's volumes"}, "values": {"electron_mass_mₑ": 0.17, "electron_masses_by_direction_mₑ": {"in the ab plane": 0.13, "along c": 0.69}, "electron_density_of_states_mass_mₑ": 0.19, "effective_density_of_conduction_states_at_300_K_per_cm3": 2e+18, "conduction_bottom_at": "Γ", "distance_to_the_next_conduction_band_eV": 1.74, "hole_mass_mₑ": 0.31, "hole_masses_by_direction_mₑ": {"in the ab plane": 0.33, "along c": 0.29}, "hole_density_of_states_mass_mₑ": 0.28, "effective_density_of_valence_states_at_300_K_per_cm3": 3.7e+18, "valence_top_at": "Γ", "distance_to_the_next_valence_band_eV": 1.11}, "ground_state": {"method": "r²SCAN+rVV10", "program": "dft", "energy_above_hull_meV_per_atom": 0, "magnetic_order": "none"}, "notes_on_the_results": {"notes": ["Spin–orbit coupling may invert these bands, which would make these masses false."], "on_the_method": {"known_error": "Spin–orbit coupling takes much of this crystal's gap, so these masses can be far off, which our tests don't cover."}}, "run_times": {"this_property": ["r²SCAN+rVV10 single point with band energies, 3 runs (5 atoms, 196 k-points): from 12 s (bands at 49 k-points) to 26 s (bands at 131 k-points) on 4 vCPUs (Intel Xeon), summing to 61 s.", "r²SCAN+rVV10 single point with band energies, 3 runs (5 atoms, 196 k-points): from 6 s (bands at 320 k-points) to 13 s (bands at 205 k-points) on 16 vCPUs, summing to 30 s.", "BoltzTraP2, band interpolation and Boltzmann transport (5 atoms, 2 bands, 412 irreducible k-points): 21 s on 4 vCPUs (AMD EPYC).", "Together these used 13 vCPU-minutes."]}}